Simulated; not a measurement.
{"formula": "Sr2PbO4", "space_group": "Pbam", "property": "lattice thermal conductivity", "of": {"temperature_K": 600}, "method": {"name": "the phonons' Boltzmann equation with three-phonon, four-phonon and isotope scattering, and wave-like tunnelling between branches, on forces from r²SCAN", "program": "The DFT code, phono3py 4.13 and FourPhonon 1.3, with our own scripts for the force constants", "known_error": "In our test of r²SCAN near 300 K on 7 crystals with such strongly damped phonons, it was typically a factor of 1.4 from the measured value, and mostly too low."}, "notes": ["The conductivity is a mean over directions, for the perfect lattice as it is at 0 K, whether or not that survives to this temperature.", "The force constants were fitted to the forces in 100 randomly displaced supercells, with Born charges found by perturbation theory with r²SCAN.", "The strongest bonds set the cubic forces' share, which says little of a loosely held atom.", "The carriers' medians are weighted by the heat that each mode carries, and that of the free path needn't be the product of the other two. These medians follow whichever modes still carry the heat, so more scattering can raise them.", "Branches are counted from the lowest at each wavevector.", "The phonons' mesh has 675 wavevectors, and a listed mode's share of the heat is that of all its equivalent wavevectors together. The modes nearest Γ also stand for the longer waves that the mesh misses, so their shares, and those of the lowest frequencies, depend on the mesh.", "Tunnelling between branches is in the conductivity, and is left out of the shares of the heat and of the medians.", "Wavevectors q are in the reciprocal axes of the conventional cell.", "The vibrations are calculated without spin–orbit coupling, which can shift them with such heavy atoms.", "The remaining notes are on the crystal's structure and ground state.", "The gap in r²SCAN is typically 20 to 30% too narrow, by our tests."], "caution": "Some of these results are doubtful; see the notes after them.", "structure": {"cell": {"a": 6.168, "b": 10.132, "c": 3.512}, "sites": [["Sr", "4g", 0.0742, 0.3191, 0], ["Pb", "2b", 0, 0, 0.5], ["O", "4g", 0.2247, 0.0508, 0], ["O", "4h", 0.1329, 0.8072, 0.5]], "relaxed_in": "r²SCAN", "starting_structure": "a measured one from the Crystallography Open Database"}, "values": {"conductivity_W_per_m_K": 3.4, "conductivity_by_axis_W_per_m_K": {"a": 2.9, "b": 3.0, "c": 4.2}, "isotopically_pure_conductivity_W_per_m_K": 3.4, "conductivity_in_100_nm_grains_W_per_m_K": 2.5, "conductivity_by_axis_within_one_100_nm_grain_W_per_m_K": {"a": 2.2, "b": 2.2, "c": 3.1}, "frequency_below_which_heat_is_carried_in_100_nm_grains_cm-1": {"50%": 68, "90%": 176}, "percent_of_heat_by_the_lowest_three_branches_in_100_nm_grains": 52, "lattice_thermal_diffusivity_mm2_per_s": 1.3, "isochoric_heat_capacity_MJ_per_m3_K": 2.54, "heat_carriers": {"median_free_path_nm": 24, "median_speed_km_per_s": 2.5, "median_lifetime_ps": 8.7, "percent_of_heat_capacity_that_carries_half_the_heat": 0.71}, "frequency_below_which_heat_is_carried_cm-1": {"50%": 52, "90%": 153}, "percent_of_heat_by_frequency_cm-1": {"0 to 25": 15, "25 to 50": 34, "50 to 75": 20, "75 to 100": 8, "100 to 125": 7, "125 to 150": 6, "150 to 175": 3, "175 to 200": 2, "200 to 225": 1, "225 to 250": 0, "over 250": 5}, "percent_of_heat_by_branch": {"1": 17, "2": 25, "3": 23, "4": 5, "5": 6, "6": 2, "7 to 42": 22}, "modes_that_carry_the_most_heat": [{"branch": 3, "at": "q = (0, 0, 1/15)", "equivalent_wavevectors": 2, "frequency_cm-1": 33, "speed_km_per_s": 5.1, "lifetime_ps": 37, "percent_of_heat": 3.4}, {"branch": 2, "at": "q = (0, 0, 1/15)", "equivalent_wavevectors": 2, "frequency_cm-1": 18, "speed_km_per_s": 2.9, "lifetime_ps": 110, "percent_of_heat": 3.1}, {"branch": 2, "at": "q = (0, 1/5, 0)", "equivalent_wavevectors": 2, "frequency_cm-1": 19, "speed_km_per_s": 2.8, "lifetime_ps": 100, "percent_of_heat": 2.9}, {"branch": 3, "at": "q = (0, 1/5, 1/15)", "equivalent_wavevectors": 4, "frequency_cm-1": 46, "speed_km_per_s": 4.9, "lifetime_ps": 20, "percent_of_heat": 2.8}, {"branch": 3, "at": "q = (1/9, 0, 0)", "equivalent_wavevectors": 2, "frequency_cm-1": 32, "speed_km_per_s": 5.2, "lifetime_ps": 31, "percent_of_heat": 2.8}, {"branch": 2, "at": "q = (1/9, 0, 1/15)", "equivalent_wavevectors": 4, "frequency_cm-1": 28, "speed_km_per_s": 3.1, "lifetime_ps": 48, "percent_of_heat": 2.6}, {"branch": 2, "at": "q = (1/9, 1/5, 1/15)", "equivalent_wavevectors": 8, "frequency_cm-1": 33, "speed_km_per_s": 3.0, "lifetime_ps": 27, "percent_of_heat": 2.5}, {"branch": 3, "at": "q = (0, 1/5, 0)", "equivalent_wavevectors": 2, "frequency_cm-1": 30, "speed_km_per_s": 4.5, "lifetime_ps": 28, "percent_of_heat": 2.1}], "heat_capacity_weighted_anharmonic_linewidth_percent_of_frequency": 5.9, "cubic_forces_at_classical_thermal_displacements_percent_of_harmonic": 26, "four_phonon_percent_of_heat_carrying_phonons_scattering": 11, "tunnelling_percent_of_conductivity": 11}, "ground_state": {"method": "r²SCAN", "program": "dft", "energy_above_hull_meV_per_atom": 0, "magnetic_order": "none"}, "notes_on_the_results": {"notes": ["The conductivity would be 11% higher without four-phonon scattering, and 1% lower in the relaxation-time approximation.", "Our own correction for the longest sound waves, which phono3py's mesh samples poorly, gives 13% of the conductivity.", "The grains' walls are taken to scatter every phonon. The conductivity in grains includes 0.37 W/(m K) of tunnelling, which was calculated again with the walls' scattering added to the modes' widths. The values by axis within one grain include tunnelling.", "Tunnelling isn't calculated again for the mean values without four-phonon scattering and with one isotope of each element, but is held at 0.37 W/(m K).", "By the fitted force constants, the lowest optical mode at Γ is 69 cm⁻¹, moving the atoms mostly along c, with 96% of its kinetic energy on Pb; and the lowest mode of the waves that double the cell, at q = (0, 1/2, 0), is 44 cm⁻¹, moving the atoms mostly along c, with 56% of its kinetic energy on Pb, 34% on Sr and 11% on O. A mode can be low because its atoms are heavy, so these shares needn't show which atom is held most loosely.", "At 600 K its phonons are strongly damped. Heat then also shifts their frequencies, which is left out, and can change the value by a third or more.", "A separate calculation of its harmonic spectrum, by frozen waves, found no imaginary mode at its own wavevectors.", "The remaining notes are on the crystal's structure and ground state.", "Learned potentials relaxed some other structures of this formula and put them higher, and DFT didn't calculate them, so one may still be lower."]}, "run_times": {"this_property": ["Drawing of randomly displaced supercells: 1 s on 4 vCPUs (AMD EPYC).", "r²SCAN single point, 104 runs: from 9 s (42 atoms, 10 k-points) to 43 s (70 atoms, 24 k-points) on 16 vCPUs (AMD EPYC), summing to 28 min.", "r²SCAN DFPT permittivity and Born charges with their ground state (14 atoms, 72 k-points, further k-points of its own for the field's response): 85 s on 4 vCPUs (Intel Xeon Platinum 8259CL).", "phono3py and FourPhonon, phonon Boltzmann transport with three-phonon scattering and randomly sampled four-phonon processes, after a fit of force constants to given forces (14 atoms, 675 three-phonon q-points): 5.0 min on 16 vCPUs (AMD EPYC).", "Together these used 8.8 vCPU-hours."]}}